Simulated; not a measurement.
{"formula": "Y5ZnS4", "space_group": "I4/m", "property": "orbital make-up of the electronic states", "method": {"name": "r²SCAN, with Löwdin's projections of the states", "program": "our DFT code", "known_error": "In our tests on 61 crystals, our DFT code and VASP agreed within 0.05 eV on a centre and 1 point on a share nine times in ten, but another choice of orbitals often changes a share by 10 to 60% of itself, and typically moves a centre by 0.1 eV, or by 0.3 for an early metal's d and 0.7 for a metal's p."}, "notes": ["Our DFT code projects the states on free atoms' orbitals, made orthogonal by Löwdin's method, and our own script averages over energy, so counts and shares are approximate.", "A shell's centre is the mean energy of the middle 80% of its filled states, over all its element's atoms, and its marks are the means around their 10% and 90% points. Its count includes its share of the bonds, so a formally empty shell has one too.", "In our tests against measurement (in arXiv:1505.05245 and arXiv:2007.11150), r²SCAN put the d states of Zn and Cd 1.6 to 3.2 eV too high.", "Energies are from the Fermi level, and states are counted down to −17 eV. A shell may have gaps between its marks, so its centre is a mean and needn't be a level. Weight in a distant band can pull a mark far out, and the centre too.", "Densities of states are of both spins, and are converged to about 5%, except beside narrow peaks and in dips. Those at the Fermi level are averaged over about 0.1 eV, so beside a steep edge they take in its tail.", "The rest of the states lies in shells that aren't named, such as most elements' outer s, or in no orbital, as between the atoms. Most metals' empty p shells aren't projected on, so their neighbours' counts and shares take in part of that weight.", "The d shell of Y is wide enough to take in part of the neighbours' states, so its weight in the filled states and at the Fermi level can be too high."], "values": {"filled_shells": {"Y 4d": {"electrons_per_atom": 2.2, "centre_eV": null, "lower_mark_eV": null, "upper_mark_eV": -0.5}, "Zn 3d": {"electrons_per_atom": 9.9, "centre_eV": -7.29, "lower_mark_eV": -7.4, "upper_mark_eV": -7.2}, "S 3p": {"electrons_per_atom": 4.7, "centre_eV": -5.12, "lower_mark_eV": -6.2, "upper_mark_eV": -4.3}}, "states_at_the_fermi_level_per_eV_per_atom": 0.31, "mean_states_per_eV_per_atom_in_ranges_from_the_fermi_level": {"−1.5 to 0 eV": 0.47, "−0.3 to 0 eV": 0.34, "0 to 0.3 eV": 0.3, "0 to 1.5 eV": 0.43}, "shares_at_the_fermi_level_percent": {"Y 4d": 72, "S 3p": 8, "the rest": 19}, "states_at_the_fermi_level_per_eV_per_atom_of_its_element": {"Y 4d": 0.45, "Zn 3d": 0.01, "S 3p": 0.066}}, "structure": {"cell": {"a": 8.851, "c": 5.597}, "sites": [["Y", "2a", 0, 0, 0], ["Y", "8h", 0.1995, 0.3992, 0], ["Zn", "2b", 0, 0, 0.5], ["S", "8h", 0.0988, 0.6964, 0]], "relaxed_in": "r²SCAN", "starting_structure": "a calculated one from the Alexandria database"}, "ground_state": {"method": "r²SCAN", "program": "our DFT code", "energy_above_hull_meV_per_atom": 0, "magnetic_order": "none"}, "notes_on_the_results": {"notes": ["Part of Y 4d lies far down, among the s bands, which pull its lower mark down to −9.5 eV, and can pull its centre too, which comes out at −3.11 eV, so neither is given as a value.", "Within 1.5 eV of the Fermi level the density of states, per eV and atom and averaged over about 0.1 eV, is highest (0.84) at −0.80 eV. It stays above half of that from −1.23 to −0.53 eV. Unaveraged, it is under 0.002, as in a gap or a very light band, from about −3.93 to −1.48 eV."]}, "run_times": {"this_property": ["Our DFT code, r²SCAN single point with density of states (10 atoms, 8×8×8 k-mesh, 14×14×14 k-mesh for the density of states): 31 s on 16 vCPUs (AMD EPYC)."]}}